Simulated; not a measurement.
{"formula": "RbInCr2O8", "space_group": "C2/m", "property": "spin–orbit splittings at the band edges", "method": {"name": "r²SCAN with spin–orbit coupling", "program": "dft", "known_error": "In our tests on 11 semiconductors with no atom heavier than tellurium, r²SCAN's split-off energies were typically 5% under the measured ones (in Carrier and Wei, arXiv:cond-mat/0403409), while its gaps are usually too narrow, and its spin splittings have had only one test against measurement (Sakano et al., arXiv:1205.3005)."}, "notes": ["The bands, and so the gap, were made self-consistent with spin–orbit coupling, with no atom moved.", "The crystal has an inversion, which with time reversal keeps every level twofold, so no band's spins are split.", "Coordinates of k are in the reciprocal axes of the conventional cell.", "The remaining notes are on the crystal's structure and ground state.", "In a chromate or an alkali metal's vanadate, the gap in r²SCAN can be too wide, as four were by 15 to 23% in our tests."], "structure": {"cell": {"a": 8.822, "b": 5.66, "c": 8.187, "beta": 95.96}, "sites": [["Rb", "2a", 0, 0, 0], ["In", "2c", 0, 0, 0.5], ["Cr", "4i", 0.3807, 0, 0.704], ["O", "4i", 0.2421, 0, 0.5547], ["O", "4i", 0.3181, 0, 0.8801], ["O", "8j", 0.0138, 0.2588, 0.3116]], "relaxed_in": "r²SCAN", "starting_structure": "a calculated one from the Alexandria database"}, "values": {"r²SCAN_gap_without_the_coupling_eV": 2.82, "r²SCAN_gap_with_the_coupling_eV": 2.82, "valence_top_at": "zone-boundary point k = (0, 0, 0.5)", "conduction_bottom_at": "near k = (0, 0.67, 0)", "valence_spin_splitting_meV": 0, "valence_spin_splitting_coefficient_α_eV_Å": 0, "conduction_spin_splitting_meV": 0, "conduction_spin_splitting_coefficient_α_eV_Å": 0}, "ground_state": {"method": "r²SCAN", "program": "dft", "energy_above_hull_meV_per_atom": 0, "magnetic_order": "none"}, "notes_on_the_results": {"notes": ["Without the coupling, the valence edge at the zone-boundary point k = (0, 0, 0.5) has three levels within 225 meV. With it, the second pair of levels there lies 167 meV lower than the first, and the third 225 meV lower. The closest fit to one threefold level has a split-off energy of under 1 meV. That doesn't count as a value, since unrelated levels can fit so small an energy by chance.", "Without the coupling, the conduction edge isn't a threefold level that lies clear of the other bands, so it gets no split-off energy."]}, "run_times": {"this_property": ["r²SCAN+SOC single point with band energies (12 atoms, 48 k-points, with a search for the band edges over many further k-points): 7 s on 16 vCPUs (AMD EPYC)."]}}